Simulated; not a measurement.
{"formula": "Ba2Ti11O24", "space_group": "P1", "property": "surface energy and band edges", "of": {"face": "(1 -1 0)", "terminations": ["half a plane of Ba, with 3 O at 0.43 Å and O at 1.28 Å beneath it as cut", "half a plane of Ba, with 3 O at 0.37 Å beneath it as cut"]}, "method": {"name": "r²SCAN on a slab", "program": "dft"}, "notes": ["The cut leaves half of one plane on each side, and a face that ends in a whole plane can have very different values.", "The cut breaks 10.9 Ba–O (2.65 to 3.33 Å) and 5.5 Ti–O (1.88 to 2.09 Å) bonds per nm², for the two new faces together.", "The slab's two sides differ, so its energy and stress are their means, and any pair of numbers is in the order of the terminations.", "The slab is bare and stoichiometric. A learned potential (PET-OMat) chose its cut.", "The remaining notes are on the crystal's structure and ground state.", "In a wide-gap oxide of Ti, V, Nb, Ta, Mo or W, the gap in r²SCAN is typically 0 to 15% below the measured edge of absorption, by our tests."], "caution": "Some of these results are doubtful; see the notes after them.", "values": {"mean_surface_energy_J_per_m2": null, "ionisation_energy_eV": null, "electron_affinity_eV": null}, "structure": {"cell": {"a": 7.144, "b": 7.418, "c": 8.898, "alpha": 77.91, "beta": 77.63, "gamma": 84.85}, "sites": [["Ba", "1a", -0.0036, -0.0166, 0.0109], ["Ba", "1a", 0.0157, 0.0104, 0.4391], ["Ti", "1a", 0.2054, 0.5427, 0.7561], ["Ti", "1a", 0.2117, 0.541, 0.4204], ["Ti", "1a", 0.2197, 0.5194, 0.0925], ["Ti", "1a", 0.5, 0.1664, 0.9462], ["Ti", "1a", 0.4989, 0.1859, 0.6048], ["Ti", "1a", 0.5209, 0.1694, 0.2651], ["Ti", "1a", 0.5349, 0.8195, 0.4817], ["Ti", "1a", 0.5348, 0.8181, 0.8375], ["Ti", "1a", 0.8258, 0.4906, 0.3245], ["Ti", "1a", 0.8278, 0.4848, 0.004], ["Ti", "1a", 0.8415, 0.4577, 0.6691], ["O", "1a", 0.0464, 0.641, 0.931], ["O", "1a", 0.0474, 0.6461, 0.603], ["O", "1a", 0.0544, 0.6497, 0.2641], ["O", "1a", 0.3218, 0.3952, 0.5963], ["O", "1a", 0.3264, 0.395, 0.9247], ["O", "1a", 0.3398, 0.4068, 0.2626], ["O", "1a", 0.3632, 0.0905, 0.1489], ["O", "1a", 0.3655, 0.0658, 0.8159], ["O", "1a", 0.3735, 0.0702, 0.4731], ["O", "1a", 0.3507, 0.7287, 0.0121], ["O", "1a", 0.3564, 0.7392, 0.3896], ["O", "1a", 0.3777, 0.7274, 0.6969], ["O", "1a", 0.6486, 0.2859, 0.7236], ["O", "1a", 0.6595, 0.2865, 0.4011], ["O", "1a", 0.6694, 0.2695, 0.0569], ["O", "1a", 0.6514, 0.9482, 0.6178], ["O", "1a", 0.6678, 0.9567, 0.9271], ["O", "1a", 0.6882, 0.9641, 0.2993], ["O", "1a", 0.7062, 0.6075, 0.8319], ["O", "1a", 0.7131, 0.618, 0.4952], ["O", "1a", 0.7141, 0.6061, 0.1613], ["O", "1a", 0.9808, 0.3551, 0.8253], ["O", "1a", 0.9846, 0.3567, 0.1634], ["O", "1a", 0.9841, 0.3625, 0.4936]], "relaxed_in": "r²SCAN", "starting_structure": "a calculated one from the Materials Project", "slab": {"atoms": 185, "thickness_A": 24.5, "surface_cell": {"a": 8.9, "b": 10.75, "gamma": 106.7}}}, "ground_state": {"method": "r²SCAN", "program": "dft", "energy_above_hull_meV_per_atom": 29, "magnetic_order": "none"}, "notes_on_the_results": {"notes": ["As cut, the slab has an electric field inside, from a polar cut or from charge that passes between its sides, and it wasn't relaxed. Another termination of this face needn't have one. Such a field tilts a slab's levels, and makes its energy depend on its thickness. So its figures are unreliable, and none is given as a value."], "on_the_method": {"known_error": "None applies, since it gives no value."}}, "run_times": {"this_property": ["The learned potential PET-OMat, first guess at the structure, which DFT may not use (37 atoms): 13 s on 4 vCPUs (AMD EPYC).", "The learned potential PET-OMat, screening and relaxations of candidate slabs, 8 runs: from 12 s (at most 128 atoms) to 9.4 min (at most 128 atoms, 12 faces) on 16 vCPUs (AMD EPYC), summing to 33 min.", "r²SCAN single point, 19 runs: from 17 s (37 atoms, 30 k-points) to 7.8 min (111 atoms, 56 k-points, cell with vacuum) on 16 vCPUs (AMD EPYC), summing to 54 min.", "r²SCAN single point, 2 runs (222 atoms, 28 k-points, cell with vacuum): 11 to 13 min each on 32 vCPUs (AMD EPYC).", "r²SCAN single point with band energies (37 atoms, 18 k-points, bands at 1 k-point): 12 s on 16 vCPUs (AMD EPYC).", "HSE06 single point with band energies (37 atoms, 18 k-points, bands at 5 k-points): 79 s on 16 vCPUs (AMD EPYC).", "Together these used 37 vCPU-hours.", "These runs were for 8 cuts of its faces together."]}}